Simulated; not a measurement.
{"formula": "K3TlPa2Te6", "space_group": "C2/m", "property": "band gap", "method": {"name": "HSE06, without phonons or spin–orbit coupling", "program": "dft", "known_error": "We have no test on such magnets, and in our tests on four magnetic dioxides of actinides HSE06 missed the measured gap by 0.3 eV on average."}, "notes": ["Whether the gap is direct is judged in the zone of the magnetic cell, which is twice as large as the crystal's primitive cell and folds its bands.", "Spin–orbit coupling, which is left out, splits a partly filled f shell, and may change this gap markedly.", "The remaining notes are on the crystal's structure and ground state.", "Few compounds of Pa have been made, so a missing competing phase is likelier than usual.", "A partly filled 5f shell has several states in r²SCAN, and a calculation can end in one that is up to 0.1 eV per atom above the lowest, with another gap and another ranking of the magnetic orders.", "r²SCAN+rVV10 can choose the wrong magnetic order, or give one to a crystal that really has none."], "caution": "The crystal's structure or ground state is in some doubt; see the notes after the results.", "values": {"band_gap_eV": 1.35, "gap_type": "indirect", "least_direct_gap_eV": 1.62, "band_gap_with_spin_orbit_eV": null}, "structure": {"cell": {"a": 20.693, "b": 4.591, "c": 9.804, "beta": 104.02}, "sites": [["K", "2a", 0, 0, 0], ["K", "4i", 0.3462, 0, 0.6619], ["Tl", "2c", 0, 0, 0.5], ["Pa", "4i", 0.3344, 0, 0.1672], ["Te", "4i", 0.173, 0, 0.6245], ["Te", "4i", 0.1756, 0, 0.0618], ["Te", "4i", 0.4805, 0, 0.2409]], "relaxed_in": "r²SCAN+rVV10", "starting_structure": "a calculated one from the Alexandria database"}, "ground_state": {"method": "r²SCAN+rVV10", "program": "dft", "energy_above_hull_meV_per_atom": 30, "band_gap_eV": 0.73, "band_gap_with_spin_orbit_eV": 0.56, "magnetic_order": "antiferromagnetic"}, "notes_on_the_results": {"notes": ["HSE06 with spin–orbit coupling isn't set up here for magnets. The change that the coupling makes in r²SCAN+rVV10 would leave a gap of 1.18 eV, but what it does to this partly filled shell there needn't hold in HSE06.", "The remaining notes are on the crystal's structure and ground state.", "The ground state's moments on protactinium are the spins alone, without the orbital moments that spin–orbit coupling brings. The real moments on protactinium, and their order, may be quite different, or they may vanish.", "The ground state's band edges weren't searched for again with spin–orbit coupling, so its gap with that may be too wide."]}, "run_times": {"this_property": ["HSE06 single point with band energies, 2 runs (24 atoms, 8 k-points, bands at 5 k-points, spin-polarised): 27 to 65 min each on 32 vCPUs (Intel Xeon).", "PBEsol+U single point, 2 runs (24 atoms, 4 k-points, spin-polarised): 32 s to 19 min each on 4 vCPUs (Intel Xeon).", "PBEsol+U search for the lowest filling of the orbitals (24 atoms, 4 k-points, spin-polarised, light settings): 19 min on 4 vCPUs (Intel Xeon).", "Together these used 51 vCPU-hours."]}}